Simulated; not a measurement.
{"step": "SiH2I2* → SiHI2* + H*", "face": "C54-TiSi₂(131)", "about": "Part of a network of reactions for the thermal atomic layer deposition of TiSi2 on itself. The slab was cut from the crystal at rev-vdW-DF2's lattice (a = 4.805, b = 8.267, c = 8.541 Å), and is 7.5 Å thick, with its lowest 50% of atoms held and Si and Ti outermost. In rev-vdW-DF2 its surface energy is 10% above that of the lowest face that was tried, (111), at chemical potentials midway between those of the film's equilibria with its two neighbouring solids. In rev-vdW-DF2's tests of this slab with Cl, CO and an adatom, a finer k-mesh than the energies' moved an energy of adsorption by up to 0.01 eV (0.8%), a wider cell (where the site was the same) by 0.008 eV (0.5%), and more held layers by 0.01 eV (0.7%), where the percentages are of those energies' mean size. By rev-vdW-DF2's static energies this ending would take up more Si even at the film's Si-poor limit, so a lone fragment here binds to a face that would probably be partly covered. The film is taken to be this form of the crystal, though it may grow in another, or be amorphous.", "method": "Plane-wave PAW DFT in our DFT code. rev-vdW-DF2 made the structures and vibrations, from starts that learned potentials proposed, and r²SCAN+rVV10, optB88-vdW and RPBE are single points on those structures. optB88-vdW is close kin to rev-vdW-DF2, so their agreement shows little, and RPBE has no dispersion, so it binds large fragments too weakly. A star marks what is adsorbed. Each fragment is alone in its cell on a clean face, where a film that grows is crowded and rough. Energies are electronic, with no zero-point energy unless they say so. The slab is Ti24Si48, with its lowest 36 atoms held, in a cell of 1.11 nm² by 25 Å, with a dipole correction. Its k-mesh is 2×2 shifted for structures and 3×3 shifted for energies, which are extrapolated from a Gaussian smearing of 0.2 eV. Each energy had a search for lower electronic states. rev-vdW-DF2's also tested for a magnet, and the other methods have spin only where it found one. Wavenumbers are with the slab held still, so by the reduced mass the stretch of a bond to one of its atoms is too low, by up to about half where that atom is much the lighter. Reactants and products are each at their lowest found, and apart, from runs that aren't among those timed here. For a metal complex that any cycle doses, a whole silane, H2, O2, O3 and N2O, that is only among the forms in which it lands from the gas. Free molecules and solids were relaxed in rev-vdW-DF2 too, in cells and meshes of their own, and each method has one cutoff for them and the slab. Atoms count as bonded within 1.22 times the sum of their covalent radii plus 0.1 Å, and hollows of different stacking aren't told apart.", "search": "The learned potential PET-MAD began 18 scans and 40 guesses with the bonds half made, and refined the lowest, which it also tried at 24 other places. Another learned potential climbed from 32 copies of the lowest tops. DFT tried 2 of the lowest paths, and a lower one may exist. Moves between sites and conformers are taken to be faster than the step. One calculator jumped between all these structures, which is the likely cause of any warning on its trajectory's energy.", "known_errors": ["Against 15 barriers of small molecules on Ru, Rh, Ir and NiAl, derived from measurements (three are those of functionals that match molecular beams, one of them RPBE), the mean absolute error was 0.41 eV (46% of the mean size) in rev-vdW-DF2, 0.50 (55%) in r²SCAN+rVV10, 0.35 (39%) in optB88-vdW and 0.16 (18%) in RPBE. On average rev-vdW-DF2 put the 7 from the gas 0.56 eV (77%) too low, the 5 splittings on the surface 0.29 eV (31%) too low and the 3 recombinations 0.28 eV (22%) too high. In rev-vdW-DF2, 29 differences between them of over 0.2 eV (0.87 on average) were 58% off, and 86% had the right sign. So rev-vdW-DF2 missed our pass mark (0.2 eV and 25%, with differences under 50% off and 85% right in sign). RPBE met it. Trends between faces are barely tested. No measured case had a halogen, a precursor or a large ligand, or was on Mo or a silicide.", "A random 162 steps were searched again on PET-MAD alone, about three times as hard and from another seed. In rev-vdW-DF2 its top was over 0.1 eV lower (about 14% of a typical barrier) in 24, and that much higher in 11. Only 10 of the lower ones were converged saddles that lead to the products, and those were at most 0.5 eV lower.", "As a test of the program alone, VASP made r²SCAN+rVV10 single points on the same structures for 1099 steps of smaller fragments without spin. Its barriers differed from our DFT code's by a mean 0.004 eV (0.6% of their mean size), and by at most 0.03."], "outcome": "The top is a saddle that was converged on DFT's forces, with a negative curvature along its mode. DFT relaxations from its two sides gave the structures before and after it. Those could stop at 0.05 eV/Å, so either may be a shelf and no true minimum.", "top_above_the_reactants_eV": {"rev-vdW-DF2": 0.33, "r²SCAN+rVV10": 0.36, "optB88-vdW": 0.4, "RPBE": 0.37, "range": "0.07 eV, 19% of their mean size (0.07 eV without RPBE)"}, "top_above_the_free_molecule_eV": {"rev-vdW-DF2": -1.95, "r²SCAN+rVV10": -1.88, "optB88-vdW": -1.88, "RPBE": -0.61, "range": "1.34 eV, 85% of their mean size (0.07 eV without RPBE)", "signs": "agree"}, "reaction_energy_eV": {"rev-vdW-DF2": -0.53, "r²SCAN+rVV10": -0.53, "optB88-vdW": -0.48, "RPBE": -0.51, "range": "0.05 eV, 10% of their mean size (0.05 eV without RPBE)", "signs": "agree"}, "rates": {"about": "By transition-state theory, at kT/h over the highest in free energy of the top and the two sides, with no tunnelling, diffusion or count of equivalent paths. Where two fragments meet, a constant is per site, and is to be multiplied by both coverages. The adsorbate's atoms vibrate harmonically on a rigid slab, with imaginary modes and those under 50 cm⁻¹ raised to that, which understates the entropy of what is loosely bound.", "°C": [200, 300, 400], "forward": {"rev-vdW-DF2_zero_point_change_to_the_top_eV": -0.09, "rev-vdW-DF2_prefactor_over_the_top_at_300_°C_per_s": "1.1e+13", "log10_rate_constant_per_s": {"rev-vdW-DF2": [10.3, 10.8, 11.2], "r²SCAN+rVV10": [10.1, 10.6, 11.1], "optB88-vdW": [9.6, 10.3, 10.7], "RPBE": [10.0, 10.6, 11.0], "range": [0.7, 0.5, 0.5], "range_without_RPBE": [0.7, 0.5, 0.5]}}, "backward": {"rev-vdW-DF2_zero_point_change_to_the_top_eV": -0.05, "rev-vdW-DF2_prefactor_over_the_top_at_300_°C_per_s": "8.8e+12", "log10_rate_constant_per_s": {"rev-vdW-DF2": [4.2, 5.8, 6.9], "r²SCAN+rVV10": [4.0, 5.6, 6.8], "optB88-vdW": [4.0, 5.6, 6.8], "RPBE": [4.1, 5.7, 6.8], "range": [0.2, 0.2, 0.1], "range_without_RPBE": [0.2, 0.2, 0.1]}}, "from_the_gas": {"about": "Of an ideal gas that is trapped at every collision, and then either leaves or takes this step, on 15 sites a nm².", "collisions_per_site_and_s_at_10_Pa": [4800.0, 4400.0, 4000.0], "log10_chance_per_collision": {"rev-vdW-DF2": [0.0, 0.0, 0.0], "r²SCAN+rVV10": [0.0, 0.0, 0.0], "optB88-vdW": [0.0, 0.0, 0.0], "RPBE": [0.0, 0.0, 0.0], "range": [0.0, 0.0, 0.0], "range_without_RPBE": [0.0, 0.0, 0.0]}}}, "in_rev-vdW-DF2": {"apart": {"SiH2I2*": "I to 2 Ti; Si to 1 Si and 1 Ti; H to 1 Ti; I to 1 Ti", "H*": "H to 2 Ti", "SiHI2*": "I to 1 Ti (×2); Si to 1 Si and 2 Ti"}, "along_the_path": {"before": {"eV_against_the_top_on_the_structures_mesh": -0.33, "parting_Si2–H4_Å": 1.6, "bonded": "I to 2 Ti; Si to 1 Si and 1 Ti; H to 1 Ti; I to 1 Ti"}, "top": {"eV_against_the_top_on_the_structures_mesh": 0.0, "parting_Si2–H4_Å": 2.12, "bonded": "I to 2 Ti; Si to 2 Si and 1 Ti; H to 1 Ti; I to 1 Ti"}, "after": {"eV_against_the_top_on_the_structures_mesh": -0.14, "parting_Si2–H4_Å": 2.75, "bonded": "I to 2 Ti; Si to 2 Si and 1 Ti; H to 1 Si and 1 Ti; I to 1 Ti"}}, "at_the_top": {"bonds_to_the_slab_Å": {"I1–Ti(s)": [2.93, 3.01], "Si2–Si(s)": [2.42, 2.88], "Si2–Ti(s)": [2.57], "H4–Ti(s)": [1.86], "I5–Ti(s)": [2.78]}, "own_bonds_Å": {"I1–Si2": 3.04, "Si2–H3": 1.5, "Si2–I5": 2.71}, "bader_charge_e": -1.02, "bader_charges_e": {"I1": -0.45, "Si2": 0.86, "H3": -0.62, "H4": -0.36, "I5": -0.46}, "work_function_eV": {"clean": 4.38, "with_it": 4.57}, "d_band_centre_of_the_bonded_atoms_when_clean_eV": 1.04, "largest_move_of_a_slab_atom_Å": 0.25, "wavenumbers_cm-1": "692i 33 42 49 85 94 102 162 169 263 429 567 735 1304 2060", "structure_Å": "I1 0.00 0.00 2.15; Si2 1.89 2.37 1.94; H3 1.87 2.01 3.40; H4 0.32 3.52 1.12; I5 3.25 4.61 2.64; Ti(s) 1.14 -0.92 -0.48; Ti(s) 0.21 2.01 0.03; Si(s) 2.38 3.26 -0.75; Si(s) 2.84 0.95 0.22; Ti(s) 3.85 5.25 0.00"}}, "doubts": ["Some of these results are doubtful; see the notes after them."], "notes_on_the_results": {"doubts": ["On PET-MAD the molecule broke as it landed in 44 of 112 tries, so it probably also has a faster way to split than this one."]}, "run_times": ["a search for a fragment's poses with the learned potential PET-MAD (77 atoms): 665 s on 16 vCPUs (AMD EPYC).", "a search for a step's saddles with the learned potential PET-MAD (77 atoms): 997 s on 16 vCPUs (AMD EPYC).", "rev-vdW-DF2 search for a saddle and its ends in our DFT code, with the learned potential PET-MAD choosing the steps (77 atoms): 611 s on 16 vCPUs (Intel Xeon).", "rev-vdW-DF2 relaxation of a slab in our DFT code (72 atoms): 31 s on 16 vCPUs (AMD EPYC).", "rev-vdW-DF2 single point on a slab in our DFT code, with a search for lower electronic states, 3 runs (72 to 77 atoms): 14 to 392 s each on 16 vCPUs (AMD EPYC, Intel Xeon).", "r²SCAN+rVV10 single point on a slab in our DFT code, with a search for lower electronic states, 2 runs (72 to 77 atoms): 104 to 159 s each on 16 vCPUs (AMD EPYC).", "optB88-vdW single point on a slab in our DFT code, with a search for lower electronic states, 2 runs (72 to 77 atoms): 31 to 36 s each on 16 vCPUs (AMD EPYC).", "RPBE single point on a slab in our DFT code, with a search for lower electronic states, 2 runs (72 to 77 atoms): 40 to 74 s each on 16 vCPUs (Intel Xeon).", "searches for saddles and their ends with a learned potential, and not DFT (77 atoms): 33 s on one shared H100.", "rev-vdW-DF2 force constants of an adsorbate by finite differences in our DFT code (77 atoms): 382 s on 16 vCPUs (Intel Xeon)."]}